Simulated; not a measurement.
{"formula": "Ni2HfSb", "space_group": "P6_3/mmc", "property": "vacancy", "of": {"defect": "Ni vacancy", "charge": 0}, "method": {"name": "r²SCAN supercell, relaxed in a fixed cell", "program": "dft", "known_error": "In 25 pure metals the vacancy's energy was 0.3 eV from the measured one on average and up to 1.1 eV off; no alloy or metallic compound was checked, and of magnetic compounds only two oxides, whose O vacancies were 0.3 and 0.9 eV too high."}, "notes": ["It is in a supercell of 64 atoms that repeats every 11.0 Å.", "In the compound the chemical potential of Ni is at most its element's, and wherever it is lower, the vacancy costs less by as much.", "The values leave out spin–orbit coupling."], "caution": "The crystal's structure or ground state is in some doubt; see the notes after the results.", "structure": {"cell": {"a": 4.178, "c": 8.232}, "sites": [["Ni", "4f", "1/3", "2/3", 0.5966], ["Hf", "2c", "1/3", "2/3", 0.25], ["Sb", "2a", 0, 0, 0]], "relaxed_in": "r²SCAN", "starting_structure": "a calculated one from the Materials Project"}, "values": {"formation_energy_with_its_atom_put_in_its_element_eV": 0.69, "the_same_with_no_atom_moved_eV": 0.91, "element_as": "ferromagnetic fcc Ni (space group Fm-3m)", "change_of_net_moment_muB": 0.0}, "ground_state": {"method": "r²SCAN", "program": "dft", "energy_above_hull_meV_per_atom": 50, "magnetic_order": "none"}, "notes_on_the_results": {"notes": ["Relaxing moves the nearest atoms: 4 Ni by 0.06 Å outwards on average; 3 Sb by 0.12 Å inwards; 4 Hf by 0.06 Å inwards on average.", "A learned potential (PET-OMat) gave DFT its first guess, and found no other low minimum by pushing the atoms around this vacancy.", "The remaining notes are on the crystal's structure and ground state.", "Learned potentials relaxed some other structures of this formula and put them higher, and DFT didn't calculate them, so one may still be lower."]}, "run_times": {"this_property": ["The learned potential PET-OMat, relaxations of a supercell with a vacancy (63 atoms, 1 defect position): 29 s on 16 vCPUs (Intel Xeon).", "r²SCAN relaxation in a fixed cell, 2 runs (16 k-points): 88 s (64 atoms, 4 steps) and 1.7 min (63 atoms, 5 steps) on 16 vCPUs (Intel Xeon).", "r²SCAN single point, 3 runs (63 atoms): from 2.0 min (16 k-points, spin-polarised) to 5.1 min (144 k-points) on 16 vCPUs (Intel Xeon), summing to 9.9 min.", "r²SCAN single point, 3 runs: from 8 s (8 atoms, 128 k-points) to 2.8 min (63 atoms, 16 k-points) on 4 vCPUs (Intel Xeon 6975P-C), summing to 3.4 min.", "Together these used 3.8 vCPU-hours.", "Its runs, timed or not, include those on the perfect crystal, but not any shared ones behind its element's energy."]}}